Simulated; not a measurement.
{"material": "amorphous Si₈₉Zr₁₁ oxide", "family": "silicate glasses and oxynitrides", "design": {"base": "Si", "second": "Zr", "second_percent": 11, "third": null, "third_percent": 0, "fourth": null, "fourth_percent": 0, "nitrogen": 0}, "nominal_atomic_percent": {"O": 66.67, "Si": 29.67, "Zr": 3.67}, "method": "One cell of this glass, which learned potentials quenched from the melt and DFT then relaxed. One cell's values scatter about the glass's. Springs kept the hot anions from pairing. So fast a quench leaves more disorder than a real glass has, and the composition may really crystallise or unmix. VASP then calculated the cells in r²SCAN+rVV10 at one k-point, without spin. A cell counts as relaxed if no force is over 0.15 eV/Å. A learned potential proposes how the ions follow a strain or a field, and directions in which it slides are pinned. That can leave one cell's modulus a fifth too high. The moduli are Voigt's averages, an upper bound. Neighbours are counted within 1.32 times the cation's usual distance to its three nearest anions, and their means are over the cations. The mean bond length averages each kind of bond's median. The formation energy is from the elements' crystals and molecules, whose runs had their own cutoff and k-meshes, with no correction. The electrons' responses are plain r²SCAN's. The spectrum is of independent electrons on a finer mesh, with the empty bands raised by HSE06's shift. Tauc's line is fitted where α is 30,000 to 100,000 per cm, and no gap is given where it ends well below the cells' lowest transitions. The index is at 633 nm, from ε∞ in a finite field, with that spectrum's dispersion.", "check_against_measurements": {"summary": "Against measurements on dense films and bulk glasses of oxides and oxynitrides, this method's mean error, and its root-mean-square error in a change, were: density 1% low and 5% (45 cases); Young's modulus 18% low and 21% (29 cases); index 1% high and 3% (34 cases); dielectric constant κ 3% low and 37% (76 cases); Tauc gap 13% low and 23% (31 cases, and 1 with no value). Over amorphous materials of all sorts, they were 1% high and 2% for 50 bond lengths, and 1% high and 13% for 53 coordination numbers. No formation energy or thermal conductivity was compared.", "properties": {"density": {"bar": "met", "least_change_taken_as_resolved": "12%"}, "Young's modulus": {"bar": "missed, with an error in a change of 21% (23% among films), against a bar of 11% and 64% for predicting no change", "least_change_taken_as_resolved": "26%"}, "refractive index": {"bar": "missed, with an error in a change of 4.1% among films, against a bar of 3.5% and 19% for predicting no change", "least_change_taken_as_resolved": "7%"}, "dielectric constant κ": {"bar": "missed, with an error in a change of 37% (45% among films), against a bar of 15% and 90% for predicting no change", "least_change_taken_as_resolved": "57%"}, "Tauc gap": {"bar": "missed, with an error in a change of 23%, against a bar of 9% and 39% for predicting no change", "least_change_taken_as_resolved": "26%"}, "mean bond length": {"bar": "missed, with an error in a change of 2.7% among films, against a bar of 2% and 22% for predicting no change", "least_change_taken_as_resolved": "4%"}, "mean coordination number": {"bar": "missed, with an error in a change of 13% (15% among films), against a bar of 10% and 69% for predicting no change", "least_change_taken_as_resolved": "17%"}}}, "atoms_in_the_cell": {"O": 66, "Si": 29, "Zr": 4}, "density_g_per_cm3": 2.391, "youngs_modulus_gpa": 51.692, "mean_coordination": 4.0, "mean_bond_length_angstrom": 1.664, "formation_energy_ev_per_atom": -3.017, "static_dielectric_constant": 4.388, "refractive_index": 1.501, "tauc_gap_ev": 6.787, "bulk_modulus_gpa": 28.106, "shear_modulus_gpa": 21.656, "electronic_dielectric_constant": 2.223, "hse06_gap_between_levels_at_gamma_ev": 6.577, "failures": [], "structure_from_the_learned_potential": {"cubic_cell_side_angstrom": 11.624, "positions_angstrom": {"O": [[1.487, 0.943, 11.213], [0.854, 10.602, 5.558], [10.473, 11.028, 1.126], [4.245, 5.523, 1.049], [8.09, 2.115, 11.431], [11.081, 5.612, 7.876], [2.501, 9.543, 7.158], [3.301, 3.476, 4.388], [5.151, 10.039, 0.752], [3.53, 0.403, 1.25], [8.055, 5.083, 7.236], [0.875, 4.457, 4.48], [5.93, 6.788, 7.321], [4.904, 5.094, 5.666], [8.923, 7.564, 3.723], [0.02, 10.174, 10.604], [9.712, 9.922, 5.124], [10.313, 5.262, 3.434], [6.495, 5.564, 2.371], [11.205, 9.23, 3.47], [6.183, 2.464, 9.685], [10.265, 7.428, 10.25], [5.924, 3.443, 4.026], [10.502, 2.872, 0.01], [1.882, 3.574, 6.695], [10.02, 6.434, 5.724], [0.892, 3.629, 9.623], [8.657, 9.805, 2.623], [4.208, 3.868, 10.514], [5.994, 7.388, 0.513], [11.434, 5.836, 0.277], [10.956, 2.754, 3.175], [1.248, 7.86, 11.003], [2.227, 3.828, 0.708], [8.067, 10.468, 0.171], [6.337, 9.199, 10.259], [9.311, 3.317, 9.237], [6.288, 4.996, 9.104], [1.39, 10.442, 1.194], [6.054, 1.093, 1.175], [5.348, 0.561, 7.966], [10.07, 0.971, 9.901], [4.866, 0.34, 10.594], [3.479, 7.25, 6.35], [6.422, 4.653, 11.569], [7.98, 5.092, 4.323], [7.253, 11.624, 9.584], [11.024, 8.471, 0.91], [7.622, 3.182, 2.208], [3.12, 0.333, 6.431], [3.809, 5.272, 8.023], [8.81, 9.51, 9.437], [10.185, 8.104, 7.735], [10.266, 3.586, 5.641], [8.029, 7.046, 8.945], [4.807, 2.424, 6.217], [1.241, 1.258, 2.179], [11.03, 0.235, 3.855], [1.244, 1.882, 4.738], [1.001, 11.611, 7.982], [2.612, 5.77, 10.6], [0.827, 7.503, 6.543], [2.353, 7.515, 8.709], [3.364, 2.067, 8.437], [8.454, 0.724, 2.027], [3.895, 8.187, 10.808]], "Si": [[9.441, 2.328, 10.535], [2.589, 7.384, 10.28], [7.527, 1.829, 1.309], [3.339, 4.72, 0.007], [5.896, 0.871, 9.458], [4.944, 0.048, 0.567], [5.321, 8.708, 11.425], [4.743, 3.597, 5.098], [2.272, 7.958, 7.162], [9.259, 6.108, 4.315], [9.316, 8.021, 9.097], [1.934, 0.357, 1.04], [4.518, 6.11, 6.852], [10.985, 6.944, 6.941], [11.576, 9.968, 0.601], [4.133, 1.333, 7.219], [11.379, 7.352, 11.412], [8.906, 10.908, 1.48], [10.965, 4.0, 4.215], [11.21, 10.446, 4.604], [0.313, 1.495, 3.46], [7.622, 10.207, 10.264], [5.837, 3.946, 10.21], [7.088, 6.007, 8.144], [9.562, 9.039, 3.708], [1.864, 3.344, 5.106], [7.038, 4.304, 3.239], [1.863, 10.976, 6.779], [5.84, 5.826, 0.94]], "Zr": [[9.759, 4.204, 7.49], [0.423, 4.021, 11.47], [2.548, 3.833, 8.518], [0.273, 0.277, 9.788]]}}, "structure_relaxed_by_dft": {"cubic_cell_side_angstrom": 11.579, "positions_angstrom": {"O": [[1.406, 1.0, 11.272], [0.772, 10.569, 5.569], [10.451, 10.961, 1.101], [4.275, 5.521, 1.004], [7.99, 2.102, 11.374], [11.045, 5.532, 7.803], [2.437, 9.526, 7.163], [3.218, 3.525, 4.402], [5.148, 9.972, 0.713], [3.534, 0.385, 1.221], [8.081, 5.099, 7.195], [0.809, 4.527, 4.441], [5.951, 6.792, 7.304], [4.899, 5.098, 5.651], [8.783, 7.555, 3.746], [0.1, 10.116, 10.558], [9.572, 9.932, 5.112], [10.178, 5.264, 3.348], [6.515, 5.566, 2.345], [11.091, 9.198, 3.493], [6.196, 2.453, 9.541], [10.323, 7.357, 10.202], [5.825, 3.447, 3.957], [10.414, 2.78, 0.041], [1.808, 3.699, 6.711], [10.01, 6.422, 5.651], [0.863, 3.577, 9.661], [8.586, 9.764, 2.572], [4.238, 3.805, 10.477], [6.048, 7.353, 0.448], [11.418, 5.733, 0.315], [10.959, 2.786, 3.068], [1.319, 7.764, 11.059], [2.28, 3.769, 0.741], [8.023, 10.489, 0.134], [6.351, 9.177, 10.157], [9.255, 3.266, 9.2], [6.303, 4.989, 9.064], [1.404, 10.383, 1.23], [6.038, 1.062, 1.219], [5.268, 0.543, 7.906], [9.971, 0.898, 9.884], [4.904, 0.347, 10.542], [3.505, 7.271, 6.354], [6.451, 4.6, 11.514], [7.902, 5.06, 4.357], [7.261, 11.571, 9.439], [11.001, 8.404, 0.919], [7.601, 3.168, 2.223], [3.052, 0.353, 6.378], [3.827, 5.277, 8.017], [8.868, 9.469, 9.425], [10.191, 8.047, 7.694], [10.175, 3.567, 5.537], [8.05, 7.021, 8.948], [4.76, 2.429, 6.173], [1.323, 1.213, 2.302], [10.936, 0.272, 3.862], [1.141, 1.96, 4.815], [0.967, 0.043, 7.97], [2.646, 5.681, 10.507], [0.849, 7.437, 6.469], [2.268, 7.464, 8.68], [3.298, 2.104, 8.379], [8.47, 0.74, 2.016], [3.937, 8.109, 10.693]], "Si": [[9.358, 2.274, 10.497], [2.606, 7.31, 10.232], [7.497, 1.819, 1.324], [3.367, 4.663, 0.009], [5.896, 0.857, 9.364], [4.952, 0.031, 0.557], [5.349, 8.66, 11.323], [4.682, 3.614, 5.069], [2.254, 7.934, 7.135], [9.163, 6.095, 4.299], [9.355, 7.973, 9.078], [1.935, 0.349, 1.094], [4.536, 6.116, 6.844], [10.966, 6.879, 6.885], [11.564, 9.897, 0.6], [4.069, 1.348, 7.171], [11.386, 7.257, 11.409], [8.881, 10.874, 1.448], [10.875, 4.023, 4.125], [11.085, 10.43, 4.61], [0.302, 1.513, 3.492], [7.638, 10.182, 10.173], [5.861, 3.91, 10.144], [7.11, 6.006, 8.121], [9.44, 9.021, 3.712], [1.782, 3.431, 5.127], [6.992, 4.292, 3.232], [1.804, 10.956, 6.765], [5.876, 5.802, 0.902]], "Zr": [[9.725, 4.111, 7.434], [0.424, 3.886, 11.534], [2.515, 3.883, 8.537], [0.256, 0.303, 9.789]]}}, "run_times": ["melt and quench on the learned potential PET-MAD-S 1.6 (with VASP's single points, to correct its pressure), 6 runs (99 to 102 atoms): 2,711 to 7,871 s each on 4 vCPUs (AMD EPYC, Intel Xeon).", "r²SCAN+rVV10 relaxation in VASP, 6 runs (99 to 102 atoms): 196 to 1,051 s each on 16 vCPUs (AMD EPYC, Intel Xeon).", "r²SCAN response to a field in VASP, 4 runs (99 to 102 atoms): 935 to 2,505 s each on 16 vCPUs (AMD EPYC, Intel Xeon).", "r²SCAN response to a field in VASP (again, by damped steps, as the Born charges had missed their sum rule) (102 atoms): 3,181 s on 16 vCPUs (AMD EPYC).", "r²SCAN+rVV10 force constants in VASP, 4 runs (99 to 102 atoms): 437 to 1,153 s each on 16 vCPUs (AMD EPYC, Intel Xeon).", "r²SCAN+rVV10 elastic constants in VASP, 6 runs (99 to 102 atoms): 756 to 1,212 s each on 16 vCPUs (AMD EPYC, Intel Xeon).", "HSE06 levels in VASP, 4 runs (99 to 102 atoms): 103 to 196 s each on 16 vCPUs (AMD EPYC, Intel Xeon).", "r²SCAN optical spectrum in VASP, 4 runs (99 to 102 atoms): 530 to 930 s each on 16 vCPUs (AMD EPYC, Intel Xeon)."]}